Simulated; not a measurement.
{"formula": "Cu2HgSiSe3S", "space_group": "Cm", "property": "self-trapping of a carrier as a small polaron", "of": {"carrier": "electron"}, "method": {"name": "r²SCAN supercell at one k-point, searched from several distortions in PBEsol, with the carrier's self-interaction avoided by taking its energy from an orbital of the distorted, neutral cell and its forces from a run with a twentieth of it", "program": "VASP 6.6.1, with our DFT code for the permittivities", "known_error": "In 34 cases in oxides and halides, of which only three were free holes, it agreed with measurement on whether a carrier traps itself."}, "notes": ["A starting distortion around a single atom was calculated for Hg, and for no other element.", "Only a few of the crystal's bonds and sites were distorted, so a trap elsewhere isn't ruled out.", "The values leave out spin–orbit coupling.", "The remaining notes are on the crystal's structure and ground state.", "r²SCAN puts Cu's and Ag's filled d levels too high, so such a compound's gap is typically 0.6 to 1.1 eV too narrow, and can close."], "values": {"trapping_energy_eV": 0.0}, "structure": {"cell": {"a": 8.026, "b": 8.051, "c": 6.669, "beta": 126.51}, "sites": [["Cu", "4b", 0, 0.2351, 0], ["Hg", "2a", 0.501, 0, 0.4883], ["Si", "2a", 1.0006, 0, 0.4774], ["Se", "2a", 0.6435, 0, 0.2122], ["Se", "4b", 0.1289, 0.2204, 0.7511], ["S", "2a", 0.0912, 0, 0.2314]], "relaxed_in": "r²SCAN", "starting_structure": "a calculated one from the Open Quantum Materials Database"}, "ground_state": {"method": "r²SCAN", "program": "our DFT code", "energy_above_hull_meV_per_atom": 11, "magnetic_order": "none"}, "notes_on_the_results": {"notes": ["The supercell has 48 atoms, and its images lie 10.5 Å apart. In that cell, at one mean-value k-point, away from Γ, VASP relaxed one starting distortion with PBEsol, in which it never bound the electron, and then that one with r²SCAN. In r²SCAN, at that k-point, the undistorted cell's lowest empty orbital is 38% on Hg, 34% on Se, 12% on Cu, 8% on S and 8% on Si, counting only what lies within spheres about the atoms, which would miss much of it if it is s-like.", "No self-trapped electron was found. From the likeliest starting structure it spread too far to count as localised in both functionals, even when the forces that it exerts on the atoms were artificially increased. So the trapping energy is given as 0. A large polaron, wider than the cell, isn't ruled out."]}, "run_times": {"this_property": ["Our DFT code, r²SCAN single point (8 atoms, 60 k-points): 10 s on 4 vCPUs (AMD EPYC).", "Our DFT code, r²SCAN DFPT permittivity and Born charges with their ground state (8 atoms, 60 k-points): 2.7 min on 16 vCPUs (AMD EPYC).", "Our DFT code, r²SCAN DFPT Γ-point phonons with their ground state (8 atoms, 60 k-points): 16 min on 16 vCPUs (AMD EPYC)."]}}